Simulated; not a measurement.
{"formula": "LiCaGaP2", "space_group": "C2/m", "property": "band gap", "method": {"name": "HSE06, without phonons or spin–orbit coupling, but for the values that name the coupling", "program": "dft", "known_error": "In our tests on 150 semiconductors to which it gave 1 to 4 eV, HSE06 missed the measured gap by 0.3 eV on average, and was up to about 1 eV too narrow in ionic ones."}, "notes": ["HSE06's band edges were sought on its k-mesh, at points where the ground state's bands lie at or near their edges, and where its own levels pointed to a narrower gap. So a place that symmetry doesn't fix is usually taken from those bands, and is only rough.", "Coordinates of k are in the reciprocal axes of the conventional cell."], "structure": {"cell": {"a": 13.402, "b": 3.956, "c": 9.644, "beta": 127.67}, "sites": [["Li", "4i", 0.149, 0, 0.4209], ["Ca", "4i", 0.294, 0, 0.8598], ["Ga", "4i", 0.4602, 0, 0.313], ["P", "4i", 0.0722, 0, 0.8569], ["P", "4i", 0.3325, 0, 0.4104]], "relaxed_in": "r²SCAN", "starting_structure": "a calculated one from the Alexandria database"}, "values": {"band_gap_eV": 1.6, "gap_type": "indirect", "valence_top_at": "Γ", "conduction_bottom_at": "zone-boundary point k = (1, 0, 0)", "least_direct_gap_eV": 1.79, "least_direct_gap_at": "near k = (0.78, 0, −0.13)", "band_gap_with_spin_orbit_eV": 1.6}, "ground_state": {"method": "r²SCAN", "program": "dft", "energy_above_hull_meV_per_atom": 39, "band_gap_eV": 1.22, "magnetic_order": "none"}, "notes_on_the_results": {"notes": ["Spin–orbit coupling doesn't change the gap in r²SCAN on this structure, and so is taken not to change HSE06's."]}, "run_times": {"this_property": ["HSE06 single point with band energies (10 atoms, 81 k-points, bands at 7 k-points): 25 s on 16 vCPUs (Intel Xeon).", "r²SCAN+SOC single point with band energies (10 atoms, 48 k-points, with a search for the band edges over many further k-points): 9 s on 16 vCPUs (Intel Xeon).", "Together these used 9.1 vCPU-minutes.", "Of these, the runs added for a study of the band edges with spin–orbit coupling (methods run: r²SCAN+SOC) used 2.4 vCPU-minutes.", "A calculation may also rest on runs that weren't added for it."]}}